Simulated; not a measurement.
{"material": "P-6m2 TaN(11-20) on Pbam Y₄C₅(110)", "family": "joints between two conductors", "design": {"substrate": "Y4C5", "film": "TaN P-6m2", "fit": 1}, "method": "One abrupt interface between two stoichiometric slabs in vacuum, at 0 K, with the film strained to the substrate. Indices are on the axes of each space group's standard setting. Each crystal was relaxed beforehand in r²SCAN+rVV10 in VASP. The learned potential PET-MAD ranked its faces and endings, and with D3 chose the arrangement, and but for magnetic metals and some other magnets set the film's thinning and inner displacements and each slab's far face, which DFT holds as they are. r²SCAN+rVV10 in our DFT code (PAW, 480 eV, dipole correction) relaxed up to 6 Å on each side of the interface, and the same atoms of each slab alone, for up to three pairs of endings. The values are those of the pair with the highest work of separation less the cost of its two cuts, which is the potential's less what the bare slabs gain in DFT.", "check_against_measurements": {"summary": "The works were compared with published values for 30 pairs. The 6 pairs of solid elements, whose values rest on estimated surface energies, were 0.27 J/m² off (root mean square), but the 24 of a metal on a carbide, nitride or boride, mostly measured as liquid drops and then raised by 28% (the median by which the solid metals' calculated surface energies exceed their liquids' measured surface tensions), were 1.3 J/m² too high on average, and their differences hardly beat predicting none (1.15 against 1.26 J/m²). The work functions of 41 faces, nearly all of elements, were 0.31 eV off, and 0.11 eV too low on average. Works between other compounds, and the distance, are unchecked. About a fifth of the library was added after this comparison: most of its magnets, ordered alloys and semimetals, every crystal of over 24 atoms, and those with Pr, Nd or a noble gas.", "properties": {"work of separation": {"bar": "missed, with an error in a change of 1.18 J/m², against a bar of 0.45 and 1.44 for predicting no change", "least_change_taken_as_resolved": "1.45 J/m²"}, "contact potential": {"bar": "missed, with an error in a change of 0.41 eV, against a bar of 0.30 and 0.82 for predicting no change", "least_change_taken_as_resolved": "0.45 eV"}}}, "warnings": ["Nothing tests how far the two crystals would react in time, or whether this interface could be grown. Other faces, endings or oxygen contents can give very different values."], "caution": "Some of these results are doubtful; see the notes after them.", "substrate": {"formula": "Y4C5", "space_group": "Pbam", "lattice_lengths_A": [6.567, 11.939, 3.661], "face": "(110)", "cells_in_the_ending": 1, "outer_planes_before_relaxing": "C, C at 0.4 Å, Y₂ at 0.8 Å, YC at 1.3 Å", "on_the_relaxed_bare_face": "each element's outermost atom lies at a depth of 0.0 Å for C and 0.6 Å for Y", "bare_work_function_eV": 3.65}, "film": {"formula": "TaN", "space_group": "P-6m2", "lattice_lengths_A": [2.931, 2.931, 2.881], "face": "(11-20)", "cells_in_the_ending": 1, "outer_planes_before_relaxing": "TaN, TaN at 1.5 Å, TaN at 2.9 Å", "on_the_relaxed_bare_face": "each element's outermost atom lies at a depth of 0.0 Å for Ta and 0.1 Å for N", "note": "The lattice lengths are the unstrained crystal's, and the bare levels the strained film's.", "bare_work_function_eV": 4.68}, "fit": "7 cells of TaN(11-20) on 2 of Y₄C₅(110), with [1-10-2] along [001], in 99.8 Å² and 184 atoms; the film is strained by +2.3% and −4.7% in the plane and +0.9% along its normal", "values": {"work_of_separation_J_per_m2": 2.44, "shortest_distance_across_A": 2.07, "contact_potential_eV": 1.04}, "standard_errors": {}, "definitions": {"work_of_separation_J_per_m2": "The energy to part the interface into two relaxed slabs, with the film still strained.", "shortest_distance_across_A": "The shortest distance between an atom of the substrate and one of the film.", "contact_potential_eV": "The film's work function less the substrate's, on the bare faces that join."}, "search": ["the learned potential PET-MAD, with D3's dispersion, relaxed 32 placings, and has a work of separation of 2.82 J/m² for this one", "Y₄C₅ ends, before relaxing and in one cell of its face, in C, C at 0.4 Å, Y₂ at 0.8 Å, YC at 1.3 Å", "TaN ends, before relaxing and in one cell of its face, in TaN, TaN at 1.5 Å, TaN at 2.9 Å"], "other_endings": [], "bonding": "shortest distance across 2.07 Å (Ta–C, the film's atom first); contacts within 1.17 times their covalent radii and 0.7 Å of both atoms' shortest: Ta–C 6.0 per nm² at 2.07–2.67 Å, N–Y 3.0 per nm² at 2.45–2.69 Å, Ta–Y 3.0 per nm² at 2.87–3.29 Å", "structure": {"cell_A": [[7.323, 0.0, 0.0], [0.0, 13.626, 0.0], [0.0, 0.0, 35.84]], "symbols": "C C Y Y C Y C Y C C Y C Y C Y Y C C C C Y Y C Y C Y C C Y C Y C Y Y C C C C Y Y C Y C Y C C Y C Y C Y Y C C C C Y Y C Y C Y C C Y C Y C Y Y C C Ta N Ta N Ta N Ta N Ta N Ta N Ta N Ta N Ta N Ta N Ta N Ta N Ta N Ta N Ta N Ta N Ta N Ta N Ta N Ta N Ta N Ta N Ta N Ta N Ta N Ta N Ta N Ta N Ta N Ta N Ta N Ta N Ta N Ta N Ta N Ta N Ta N Ta N Ta N Ta N Ta N Ta N Ta N Ta N Ta N Ta N Ta N Ta N Ta N Ta N Ta N Ta N Ta N Ta N Ta N Ta N", "substrate_atoms": 72, "positions_from_the_learned_potential_A": [[1.84, 6.71, 6.83], [1.83, 7.98, 6.77], [0.0, 1.35, 7.34], [1.83, 10.4, 7.42], [1.83, 12.79, 7.8], [1.83, 4.43, 7.83], [1.83, 0.32, 8.48], [0.0, 7.58, 8.47], [7.32, 3.15, 8.92], [0.0, 9.98, 8.96], [0.0, 12.4, 9.56], [1.83, 6.05, 9.55], [1.83, 1.98, 10.18], [1.83, 7.08, 10.4], [1.83, 9.64, 10.69], [7.32, 4.89, 10.77], [1.83, 11.99, 11.19], [1.83, 13.28, 11.53], [1.83, 3.48, 12.24], [1.83, 4.78, 12.56], [7.3, 11.95, 13.02], [1.81, 7.12, 13.02], [1.77, 9.69, 13.27], [1.86, 1.21, 13.62], [1.78, 10.68, 14.15], [0.01, 4.39, 14.17], [0.01, 0.08, 14.79], [7.26, 6.75, 14.7], [7.27, 9.13, 15.3], [1.97, 2.88, 15.35], [1.83, 12.3, 15.83], [1.84, 4.05, 15.97], [1.86, 6.44, 16.19], [0.09, 2.01, 16.49], [1.16, 8.29, 17.65], [1.86, 8.94, 16.76], [5.5, 6.71, 6.83], [5.5, 7.98, 6.77], [3.66, 1.35, 7.34], [5.49, 10.4, 7.42], [5.49, 12.79, 7.8], [5.49, 4.43, 7.83], [5.5, 0.32, 8.48], [3.66, 7.58, 8.47], [3.66, 3.15, 8.92], [3.66, 9.98, 8.96], [3.66, 12.4, 9.56], [5.49, 6.05, 9.55], [5.49, 1.98, 10.18], [5.49, 7.08, 10.4], [5.49, 9.64, 10.69], [3.66, 4.89, 10.77], [5.49, 11.99, 11.19], [5.49, 13.28, 11.53], [5.49, 3.5, 12.18], [5.49, 4.77, 12.57], [3.69, 11.9, 13.02], [5.48, 7.11, 13.08], [5.5, 9.82, 13.36], [5.48, 1.24, 13.71], [5.52, 10.77, 14.28], [3.66, 4.36, 14.2], [3.69, 13.55, 14.86], [3.68, 6.76, 14.66], [3.6, 9.19, 15.19], [5.46, 3.19, 15.51], [5.52, 12.36, 16.15], [5.19, 3.32, 16.82], [5.42, 6.4, 16.51], [3.46, 1.47, 16.75], [5.37, 8.78, 16.73], [5.07, 10.06, 17.15], [4.07, 6.81, 29.07], [2.06, 6.66, 29.02], [2.55, 4.99, 27.71], [3.59, 8.53, 27.69], [4.12, 6.92, 26.19], [2.01, 6.6, 26.18], [2.55, 4.98, 24.72], [3.59, 8.55, 24.72], [4.12, 6.93, 23.24], [2.02, 6.6, 23.25], [2.56, 4.97, 21.77], [3.58, 8.55, 21.8], [4.11, 6.93, 20.25], [2.04, 6.53, 20.31], [2.48, 4.83, 18.83], [3.65, 8.57, 19.05], [6.16, 4.87, 29.07], [4.15, 4.71, 29.02], [4.65, 3.05, 27.71], [5.68, 6.58, 27.69], [6.21, 4.97, 26.19], [4.1, 4.65, 26.18], [4.64, 3.04, 24.72], [5.68, 6.6, 24.72], [6.21, 4.98, 23.24], [4.11, 4.65, 23.25], [4.64, 3.03, 21.79], [5.67, 6.59, 21.79], [6.22, 4.98, 20.3], [4.1, 4.65, 20.25], [4.74, 3.06, 18.82], [5.73, 6.63, 18.93], [1.98, 8.76, 29.07], [7.29, 8.61, 29.02], [0.46, 6.94, 27.71], [1.5, 10.47, 27.69], [2.03, 8.87, 26.19], [7.24, 8.54, 26.18], [0.45, 6.93, 24.72], [1.5, 10.5, 24.72], [2.02, 8.88, 23.24], [7.25, 8.55, 23.26], [0.46, 6.92, 21.79], [1.49, 10.49, 21.8], [2.03, 8.9, 20.25], [7.23, 8.54, 20.33], [0.45, 6.85, 18.94], [1.53, 10.61, 19.03], [5.12, 12.65, 29.07], [3.11, 12.5, 29.02], [3.6, 10.83, 27.71], [4.64, 0.74, 27.69], [5.16, 12.76, 26.19], [3.06, 12.44, 26.18], [3.59, 10.82, 24.72], [4.63, 0.76, 24.72], [5.16, 12.77, 23.24], [3.06, 12.44, 23.24], [3.59, 10.82, 21.76], [4.62, 0.75, 21.78], [5.14, 12.73, 20.26], [3.06, 12.44, 20.25], [3.55, 10.65, 18.7], [4.62, 0.84, 18.87], [7.21, 10.71, 29.07], [5.2, 10.55, 29.02], [5.69, 8.89, 27.71], [6.73, 12.42, 27.69], [7.26, 10.81, 26.19], [5.15, 10.49, 26.18], [5.68, 8.87, 24.72], [6.73, 12.44, 24.72], [7.25, 10.82, 23.24], [5.15, 10.5, 23.25], [5.68, 8.87, 21.79], [6.71, 12.44, 21.79], [7.25, 10.82, 20.28], [5.12, 10.5, 20.25], [5.66, 8.76, 18.82], [6.74, 12.47, 18.95], [3.02, 0.97, 29.07], [1.01, 0.82, 29.02], [1.51, 12.78, 27.71], [2.54, 2.69, 27.69], [3.07, 1.08, 26.19], [0.96, 0.76, 26.18], [1.5, 12.77, 24.72], [2.54, 2.71, 24.72], [3.07, 1.09, 23.23], [0.97, 0.76, 23.25], [1.51, 12.77, 21.76], [2.53, 2.71, 21.77], [3.09, 1.12, 20.2], [0.97, 0.74, 20.29], [1.44, 12.68, 18.89], [2.63, 2.74, 18.86], [0.93, 2.92, 29.07], [6.24, 2.77, 29.02], [6.74, 1.1, 27.71], [0.45, 4.63, 27.69], [0.98, 3.03, 26.19], [6.2, 2.7, 26.18], [6.73, 1.09, 24.72], [0.45, 4.66, 24.72], [0.98, 3.03, 23.24], [6.21, 2.71, 23.25], [6.73, 1.08, 21.8], [0.45, 4.64, 21.8], [0.98, 3.02, 20.24], [6.21, 2.66, 20.33], [6.63, 0.94, 18.97], [0.48, 4.69, 19.0]], "relaxed_positions_A": [[1.84, 6.71, 6.83], [1.83, 7.98, 6.77], [0.0, 1.35, 7.34], [1.83, 10.4, 7.42], [1.83, 12.79, 7.8], [1.83, 4.43, 7.83], [1.83, 0.32, 8.48], [0.0, 7.58, 8.47], [7.32, 3.15, 8.92], [0.0, 9.98, 8.96], [0.0, 12.4, 9.56], [1.83, 6.05, 9.55], [1.83, 1.98, 10.18], [1.83, 7.08, 10.4], [1.83, 9.64, 10.69], [7.32, 4.89, 10.77], [1.83, 11.99, 11.19], [1.83, 13.28, 11.53], [1.86, 3.47, 12.25], [1.85, 4.75, 12.59], [7.32, 11.93, 13.06], [1.86, 7.1, 13.07], [1.82, 9.66, 13.34], [1.88, 1.18, 13.63], [1.82, 10.69, 14.19], [0.01, 4.4, 14.18], [-0.03, 0.06, 14.79], [7.29, 6.73, 14.71], [7.3, 9.11, 15.24], [1.98, 2.85, 15.3], [1.83, 12.35, 15.89], [1.83, 4.01, 15.92], [1.89, 6.4, 16.23], [0.1, 1.96, 16.39], [1.12, 8.38, 17.66], [1.8, 8.97, 16.75], [5.5, 6.71, 6.83], [5.5, 7.98, 6.77], [3.66, 1.35, 7.34], [5.49, 10.4, 7.42], [5.49, 12.79, 7.8], [5.49, 4.43, 7.83], [5.5, 0.32, 8.48], [3.66, 7.58, 8.47], [3.66, 3.15, 8.92], [3.66, 9.98, 8.96], [3.66, 12.4, 9.56], [5.49, 6.05, 9.55], [5.49, 1.98, 10.18], [5.49, 7.08, 10.4], [5.49, 9.64, 10.69], [3.66, 4.89, 10.77], [5.49, 11.99, 11.19], [5.49, 13.28, 11.53], [5.49, 3.53, 12.12], [5.5, 4.77, 12.6], [3.67, 11.89, 13.05], [5.5, 7.12, 13.13], [5.5, 9.74, 13.39], [5.46, 1.25, 13.73], [5.52, 10.75, 14.25], [3.69, 4.36, 14.23], [3.69, 13.56, 14.84], [3.73, 6.77, 14.75], [3.68, 9.18, 15.3], [5.43, 3.09, 15.5], [5.46, 12.34, 16.09], [5.3, 3.32, 16.84], [5.51, 6.35, 16.61], [3.5, 1.62, 16.86], [5.52, 8.71, 16.8], [5.3, 10.01, 17.14], [4.47, 6.83, 29.2], [2.46, 6.68, 29.14], [2.96, 5.01, 27.84], [3.99, 8.54, 27.81], [4.52, 6.94, 26.31], [2.41, 6.61, 26.3], [2.95, 5.0, 24.85], [3.99, 8.57, 24.84], [4.52, 6.95, 23.36], [2.42, 6.62, 23.38], [2.96, 5.0, 21.89], [3.97, 8.57, 21.9], [4.53, 6.98, 20.35], [2.44, 6.59, 20.45], [2.91, 4.9, 18.97], [4.04, 8.64, 19.17], [6.56, 4.89, 29.2], [4.55, 4.73, 29.14], [5.05, 3.06, 27.84], [6.08, 6.6, 27.81], [6.61, 4.99, 26.31], [4.5, 4.67, 26.3], [5.04, 3.05, 24.85], [6.08, 6.62, 24.84], [6.61, 5.0, 23.36], [4.51, 4.68, 23.37], [5.05, 3.05, 21.9], [6.07, 6.62, 21.89], [6.62, 5.0, 20.4], [4.53, 4.68, 20.4], [5.16, 3.09, 18.89], [6.12, 6.67, 19.02], [2.38, 8.78, 29.2], [7.69, 8.62, 29.14], [0.86, 6.96, 27.84], [1.9, 10.49, 27.81], [2.43, 8.89, 26.31], [7.64, 8.56, 26.3], [0.86, 6.95, 24.85], [1.9, 10.52, 24.84], [2.43, 8.9, 23.37], [7.65, 8.57, 23.37], [0.86, 6.95, 21.91], [1.89, 10.51, 21.9], [2.44, 8.93, 20.4], [7.65, 8.58, 20.44], [0.86, 6.84, 19.06], [1.96, 10.63, 19.14], [5.52, 12.67, 29.2], [3.51, 12.52, 29.14], [4.0, 10.85, 27.84], [5.04, 0.76, 27.81], [5.57, 12.78, 26.31], [3.46, 12.45, 26.3], [3.99, 10.84, 24.85], [5.04, 0.78, 24.84], [5.57, 12.79, 23.35], [3.47, 12.47, 23.37], [4.0, 10.84, 21.88], [5.02, 0.78, 21.88], [5.56, 12.75, 20.35], [3.49, 12.47, 20.39], [3.98, 10.74, 18.87], [5.05, 0.86, 18.93], [7.61, 10.73, 29.2], [5.6, 10.57, 29.14], [6.09, 8.9, 27.84], [7.13, 12.44, 27.81], [7.66, 10.83, 26.31], [5.55, 10.51, 26.3], [6.09, 8.89, 24.85], [7.13, 12.46, 24.84], [7.66, 10.84, 23.36], [5.56, 10.52, 23.37], [6.08, 8.89, 21.89], [7.12, 12.45, 21.88], [7.66, 10.84, 20.39], [5.56, 10.51, 20.37], [6.1, 8.82, 18.88], [7.18, 12.48, 19.03], [3.43, 0.99, 29.2], [1.42, 0.84, 29.14], [1.91, 12.8, 27.84], [2.94, 2.7, 27.81], [3.47, 1.1, 26.31], [1.37, 0.77, 26.3], [1.9, 12.79, 24.85], [2.94, 2.73, 24.84], [3.48, 1.11, 23.35], [1.38, 0.78, 23.37], [1.92, 12.8, 21.89], [2.94, 2.73, 21.87], [3.52, 1.15, 20.32], [1.41, 0.78, 20.42], [1.89, 12.71, 19.01], [3.05, 2.77, 18.98], [1.33, 2.94, 29.2], [6.65, 2.78, 29.14], [7.14, 1.12, 27.84], [0.85, 4.65, 27.81], [1.38, 3.05, 26.31], [6.6, 2.72, 26.3], [7.13, 1.11, 24.85], [0.85, 4.68, 24.84], [1.38, 3.05, 23.35], [6.61, 2.72, 23.37], [7.14, 1.1, 21.9], [0.85, 4.65, 21.9], [1.39, 3.05, 20.34], [6.62, 2.72, 20.44], [7.07, 0.97, 19.06], [0.89, 4.73, 19.08]], "largest_force_eV_per_A": 0.072}, "notes_on_the_results": {"warnings": ["The joined cell has rearranged, moving an atom of C in Y₄C₅ by 1.3 Å, and another search could end elsewhere."]}, "run_times": ["structure search with the learned potential PET-MAD and D3 (184 atoms): 294 s on 16 vCPUs (Intel Xeon).", "r²SCAN+rVV10 relaxation of a slab in our DFT code, 3 runs (72 to 184 atoms): 47 to 942 s each on 16 vCPUs (AMD EPYC, Intel Xeon).", "r²SCAN+rVV10 single point of a slab in our DFT code (184 atoms): 208 s on 60 vCPUs (Intel Xeon).", "r²SCAN+rVV10 single point of a slab in our DFT code, 2 runs (72 to 112 atoms): 58 to 211 s each on 16 vCPUs (AMD EPYC)."]}